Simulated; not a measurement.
{"formula": "Sr2GaSbO6", "space_group": "Fm-3m", "property": "Bader charges", "method": {"name": "r²SCAN, with Bader's analysis of the density", "program": "our DFT code", "known_error": "In our tests on over 100 crystals, our DFT code's and VASP's mean charges of an element differed by 0.01 e in the median, and by about 0.3 e at most, in perchlorates, where our DFT code's match a calculation with all the electrons."}, "notes": ["A Bader charge is not an oxidation state: in a salt it's usually smaller, and in an alloy it also counts how the atoms share the space.", "Our own script averages the atoms' charges, and gives any maximum of the density on a bond between two like atoms of a non-metal or metalloid to those atoms.", "The values leave out spin–orbit coupling.", "The remaining notes are on the crystal's structure and ground state.", "A real form can lie above another if it is made at high pressure or temperature. DFT can also misrank two forms, as r²SCAN puts rutile above anatase, and hcp Co above bcc.", "The gap in r²SCAN is typically 20 to 30% too narrow, by our tests."], "caution": "The crystal's structure or ground state is in some doubt; see the notes after the results.", "values": {"mean_charges_e": {"Sr": 1.63, "Ga": 2.08, "Sb": 3.1, "O": -1.41}, "mean_basin_volumes_Å3": {"Sr": 15.7, "Ga": 6.6, "Sb": 8.3, "O": 12.6}}, "structure": {"cell": {"a": 7.875}, "sites": [["Sr", "8c", 0.25, 0.25, 0.25], ["Ga", "4a", 0, 0, 0], ["Sb", "4b", 0.5, 0.5, 0.5], ["O", "24e", 0.2501, 0, 0]], "relaxed_in": "r²SCAN", "starting_structure": "a calculated one from the Materials Project"}, "ground_state": {"method": "r²SCAN", "program": "our DFT code", "energy_above_hull_meV_per_atom": 6, "magnetic_order": "none"}, "notes_on_the_results": {"notes": ["The remaining notes are on the crystal's structure and ground state.", "The crystal lies 6 meV per atom above another structure of this formula, one from the Materials Project in space group I4/m."]}, "run_times": {"this_property": ["Our DFT code, r²SCAN single point with Bader charges (10 atoms, 7×7×7 k-mesh): 9 s on 4 vCPUs (AMD EPYC)."]}}